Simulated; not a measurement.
{"step": "Ru(cyclo[CH2CHCHCHCHCH])(C6H6)* → Ru(C6H6)* + cyclo[CH2CHCHCHCHCH]*", "abbreviations": {"C6H6": "benzene, C6H6"}, "face": "Ru(0001)", "about": "Part of a network of reactions for the thermal atomic layer deposition of Ru on itself. The slab was cut from the crystal at rev-vdW-DF2's lattice (a = 2.711, c = 4.276 Å), and is 6.4 Å thick, with its lowest 50% of atoms held. In rev-vdW-DF2's tests of this slab with Cl, CO and an adatom, a finer k-mesh than the energies' moved an energy of adsorption by up to 0.01 eV (0.5%), a wider cell (where the site was the same) by 0.01 eV (0.6%), and more held layers by 0.07 eV (3.3%), where the percentages are of those energies' mean size.", "method": "Plane-wave PAW DFT in our DFT code. rev-vdW-DF2 made the structures and vibrations, from starts that learned potentials proposed, and r²SCAN+rVV10, optB88-vdW and RPBE are single points on those structures. optB88-vdW is close kin to rev-vdW-DF2, so their agreement shows little, and RPBE has no dispersion, so it binds large fragments too weakly. A star marks what is adsorbed. Each fragment is alone in its cell on a clean face, where a film that grows is crowded and rough. Energies are electronic, with no zero-point energy unless they say so. The slab is Ru100, with its lowest 50 atoms held, in a cell of 1.59 nm² by 25 Å, with a dipole correction. Its k-mesh is 2×2 shifted for structures and 3×3 shifted for energies, which are extrapolated from a Gaussian smearing of 0.2 eV. Each energy had a search for lower electronic states. rev-vdW-DF2's also tested for a magnet, and the other methods have spin only where it found one. Wavenumbers are with the slab held still, so by the reduced mass the stretch of a bond to one of its atoms is too low, by up to about half where that atom is much the lighter. Reactants and products are each at their lowest found, and apart, from runs that aren't among those timed here. Atoms count as bonded within 1.22 times the sum of their covalent radii plus 0.1 Å, and hollows of different stacking aren't told apart.", "search": "The learned potential PET-MAD began 32 scans, and refined the lowest, which it also tried at 24 other places. Another learned potential climbed from 32 copies of the lowest tops. A second search began from a low pose of Ru(cyclo[CH2CHCHCHCHCH])(C6H6)* that DFT had relaxed. DFT tried 2 of the lowest paths, and a lower one may exist. Moves between sites and conformers are taken to be faster than the step. One calculator jumped between all these structures, which is the likely cause of any warning on its trajectory's energy.", "known_errors": ["Against 15 barriers of small molecules on Ru, Rh, Ir and NiAl, derived from measurements (three are those of functionals that match molecular beams, one of them RPBE), the mean absolute error was 0.41 eV (46% of the mean size) in rev-vdW-DF2, 0.50 (55%) in r²SCAN+rVV10, 0.35 (39%) in optB88-vdW and 0.16 (18%) in RPBE. On average rev-vdW-DF2 put the 7 from the gas 0.56 eV (77%) too low, the 5 splittings on the surface 0.29 eV (31%) too low and the 3 recombinations 0.28 eV (22%) too high. In rev-vdW-DF2, 29 differences between them of over 0.2 eV (0.87 on average) were 58% off, and 86% had the right sign. So rev-vdW-DF2 missed our pass mark (0.2 eV and 25%, with differences under 50% off and 85% right in sign). RPBE met it. Trends between faces are barely tested. No measured case had a halogen, a precursor or a large ligand, or was on Mo or a silicide.", "In all 26 whole reactions that were checked against tabulated enthalpies (of metal halides, carbonyls and RuO₄), all four methods put the way from the gaseous precursor to the film too far uphill, by a mean 1.6 to 1.9 eV a molecule (47% to 57% of the mean size). Their spread doesn't show this error, and how it's shared among the steps is unknown.", "A random 162 steps were searched again on PET-MAD alone, about three times as hard and from another seed. In rev-vdW-DF2 its top was over 0.1 eV lower (about 14% of a typical barrier) in 24, and that much higher in 11. Only 10 of the lower ones were converged saddles that lead to the products, and those were at most 0.5 eV lower.", "As a test of the program alone, VASP made r²SCAN+rVV10 single points on the same structures for 1099 steps of smaller fragments without spin. Its barriers differed from our DFT code's by a mean 0.004 eV (0.6% of their mean size), and by at most 0.03."], "outcome": "The top is a saddle that was converged on DFT's forces, with a negative curvature along its mode. DFT relaxations from its two sides gave the structures before and after it. Those could stop at 0.05 eV/Å, so either may be a shelf and no true minimum.", "top_above_the_reactants_eV": {"rev-vdW-DF2": 0.93, "r²SCAN+rVV10": 1.09, "optB88-vdW": 0.67, "RPBE": 0.09, "range": "1.00 eV, 144% of their mean size (0.42 eV without RPBE)"}, "reaction_energy_eV": {"rev-vdW-DF2": -0.48, "r²SCAN+rVV10": -0.43, "optB88-vdW": -0.67, "RPBE": -1.38, "range": "0.95 eV, 128% of their mean size (0.24 eV without RPBE)", "signs": "agree"}, "rates": {"about": "By transition-state theory, at kT/h over the highest in free energy of the top and the two sides, with no tunnelling, diffusion or count of equivalent paths. Where two fragments meet, a constant is per site, and is to be multiplied by both coverages. The adsorbate's atoms vibrate harmonically on a rigid slab, with imaginary modes and those under 50 cm⁻¹ raised to that, which understates the entropy of what is loosely bound.", "°C": [200, 300, 400], "forward": {"rev-vdW-DF2_zero_point_change_to_the_top_eV": 0.08, "rev-vdW-DF2_prefactor_over_the_top_at_300_°C_per_s": "1.9e+14", "log10_rate_constant_per_s": {"rev-vdW-DF2": [3.5, 5.4, 6.8], "r²SCAN+rVV10": [1.7, 4.0, 5.5], "optB88-vdW": [6.3, 7.7, 8.7], "RPBE": [12.5, 12.8, 13.1], "range": [10.8, 8.8, 7.6], "range_without_RPBE": [4.6, 3.7, 3.2]}}, "backward": {"rev-vdW-DF2_zero_point_change_to_the_top_eV": -0.04, "rev-vdW-DF2_prefactor_over_the_top_at_300_°C_per_s": "4.7e+12", "log10_rate_constant_per_s": {"rev-vdW-DF2": [-2.0, 0.6, 2.4], "r²SCAN+rVV10": [-3.2, -0.4, 1.6], "optB88-vdW": [-1.2, 1.2, 2.9], "RPBE": [-2.6, 0.1, 2.0], "range": [2.0, 1.6, 1.3], "range_without_RPBE": [2.0, 1.6, 1.3]}}}, "in_rev-vdW-DF2": {"apart": {"Ru(cyclo[CH2CHCHCHCHCH])(C6H6)*": "Ru to 4 Ru; C to 1 Ru (×9); C to 2 Ru", "Ru(C6H6)*": "Ru to 3 Ru", "cyclo[CH2CHCHCHCHCH]*": "C to 1 Ru (×5)"}, "along_the_path": {"before": {"eV_against_the_top_on_the_structures_mesh": -0.05, "parting_Ru1–C11_Å": 2.35, "bonded": "Ru to 3 Ru; C to 1 Ru (×5)"}, "top": {"eV_against_the_top_on_the_structures_mesh": 0.0, "parting_Ru1–C11_Å": 2.6, "bonded": "Ru to 4 Ru; C to 1 Ru (×5)"}, "after": {"eV_against_the_top_on_the_structures_mesh": -1.18, "parting_Ru1–C11_Å": 4.3, "bonded": "Ru to 3 Ru; C to 1 Ru (×5)"}}, "at_the_top": {"bonds_to_the_slab_Å": {"Ru1–Ru(s)": [2.39, 2.4, 2.82, 3.07], "C2–Ru(s)": [2.17], "C4–Ru(s)": [2.35], "C6–Ru(s)": [2.17], "C11–Ru(s)": [2.16], "C13–Ru(s)": [2.37]}, "own_bonds_Å": {"C2–C4": 1.46, "C4–C6": 1.44, "C6–C8": 1.51, "C8–C11": 1.52, "C2–C13": 1.43, "C11–C13": 1.47, "C15–C17": 1.4, "Ru1–C19": 2.4, "C17–C19": 1.42, "Ru1–C21": 2.26, "C19–C21": 1.42, "Ru1–C23": 2.4, "C21–C23": 1.42, "C15–C25": 1.4, "C23–C25": 1.41}, "bader_charge_e": -0.28, "bader_charges_e": {"Ru1": 0.24, "C2": -0.11, "C4": -0.16, "C6": -0.11, "C8": 0.06, "C11": -0.15, "C13": -0.12, "C15": -0.02, "C17": -0.04, "C19": -0.08, "C21": -0.1, "C23": -0.07, "C25": -0.04}, "work_function_eV": {"clean": 5.29, "with_it": 4.07}, "d_band_centre_of_the_bonded_atoms_when_clean_eV": -1.46, "largest_move_of_a_slab_atom_Å": 0.16, "wavenumbers_cm-1": "63i 47 54 57 87 90 94 113 122 135 170 239 250 282 302 344 404 427 441 516 541 570 576 582 637 699 757 772 800 809 829 838 843 891 910 911 922 940 949 965 979 987 996 1015 1030 1075 1083 1121 1125 1137 1148 1156 1214 1262 1291 1320 1323 1343 1359 1393 1416 1427 1441 1510 1516 2678 2801 2834 2896 2995 3013 3019 3056 3080 3086 3091 3097 3105", "structure_Å": "Ru1 0.00 0.00 1.90; C2 3.75 -3.30 2.15; H3 3.94 -4.29 2.57; C4 4.88 -2.38 2.02; H5 5.89 -2.80 2.19; C6 4.70 -0.96 2.23; H7 5.58 -0.41 2.58; C8 3.38 -0.52 2.82; H9 3.41 -0.66 3.93; H10 3.23 0.57 2.66; C11 2.21 -1.31 2.25; H12 1.31 -1.18 2.89; C13 2.43 -2.76 2.15; H14 1.60 -3.42 2.43; C15 0.23 -0.14 4.96; H16 0.92 -0.56 5.69; C17 -0.83 -0.91 4.46; H18 -0.97 -1.93 4.80; C19 -1.73 -0.36 3.52; H20 -2.59 -0.94 3.18; C21 -1.61 1.00 3.13; H22 -2.43 1.50 2.59; C23 -0.45 1.71 3.52; H24 -0.31 2.74 3.17; C25 0.46 1.14 4.42; H26 1.34 1.72 4.73; Ru(s) 1.90 -1.09 0.12; Ru(s) 0.56 1.40 0.03; Ru(s) -0.93 -1.18 0.04; Ru(s) -2.12 1.23 0.04; Ru(s) 3.26 -3.48 0.05; Ru(s) 4.67 -1.08 0.07"}}, "notes": ["Whatever has over nine atoms other than H is in a wider cell than the rest. Each energy is taken against its own cell's clean slab."], "doubts": ["Some of these results are doubtful; see the notes after them."], "notes_on_the_results": {"doubts": ["Ru(cyclo[CH2CHCHCHCHCH])(C6H6)* has a ring that lies on the slab, and holds its Ru by only one carbon, so it's well on the way to splitting."]}, "run_times": ["a search for a fragment's poses with the learned potential PET-MAD (126 atoms): 965 s on 16 vCPUs (AMD EPYC).", "a search for a step's saddles with the learned potential PET-MAD, 2 runs (126 atoms): 2,708 to 3,784 s each on 16 vCPUs (AMD EPYC).", "rev-vdW-DF2 search for a saddle and its ends in our DFT code, with the learned potential PET-MAD choosing the steps, 3 runs (126 atoms): 1,624 to 4,756 s each on 16 vCPUs (AMD EPYC).", "rev-vdW-DF2 relaxation of a slab in our DFT code (100 atoms): 82 s on 16 vCPUs (AMD EPYC).", "rev-vdW-DF2 single point on a slab in our DFT code, with a search for lower electronic states, 3 runs (100 to 126 atoms): 47 to 1,129 s each on 16 vCPUs (AMD EPYC).", "r²SCAN+rVV10 single point on a slab in our DFT code, with a search for lower electronic states, 2 runs (100 to 126 atoms): 266 to 450 s each on 16 vCPUs (AMD EPYC).", "optB88-vdW single point on a slab in our DFT code, with a search for lower electronic states, 2 runs (100 to 126 atoms): 78 to 185 s each on 16 vCPUs (AMD EPYC).", "RPBE single point on a slab in our DFT code, with a search for lower electronic states, 2 runs (100 to 126 atoms): 54 to 148 s each on 16 vCPUs (AMD EPYC).", "searches for saddles and their ends with a learned potential, and not DFT (126 atoms): 36 s on one shared H100.", "rev-vdW-DF2 force constants of an adsorbate by finite differences in our DFT code, 5 runs (126 atoms): 1,286 to 1,819 s each on 16 vCPUs (AMD EPYC)."]}